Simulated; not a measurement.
{"material": "amorphous Sn₄₆Zn₂₈W₁₇Si₉ oxide", "family": "amorphous oxide semiconductors", "design": {"base": "Sn", "second": "Zn", "second_percent": 28, "third": "W", "third_percent": 17, "fourth": "Si", "fourth_percent": 9}, "nominal_atomic_percent": {"O": 65.4, "Si": 3.11, "Sn": 15.92, "W": 5.88, "Zn": 9.69}, "method": "One cell of this glass, which learned potentials quenched from the melt and DFT then relaxed. One cell's values scatter about the glass's. Springs kept the hot anions from pairing. So fast a quench leaves more disorder than a real glass has, and the composition may really crystallise or unmix. VASP then calculated the cells in r²SCAN+rVV10 at one k-point, without spin. A cell counts as relaxed if no force is over 0.15 eV/Å. A learned potential proposes how the ions follow a strain or a field, and directions in which it slides are pinned. That can leave one cell's modulus a fifth too high. The moduli are Voigt's averages, an upper bound. Neighbours are counted within 1.32 times the cation's usual distance to its three nearest anions, and their means are over the cations. The mean bond length averages each kind of bond's median. The formation energy is from the elements' crystals and molecules, whose runs had their own cutoff and k-meshes, with no correction. The electrons' responses are plain r²SCAN's. ε∞ is from our DFT code, by perturbation theory on a 3×3×3 mesh, with the cells as VASP had relaxed them. The ions' part of κ is VASP's, with Born charges from a finite field at one k-point. The spectrum is VASP's, of independent electrons on a 3×3×3 mesh, with the empty bands raised by HSE06's shift. Tauc's line is fitted where α is 30,000 to 200,000 per cm, and no gap is given where it ends well below the cells' lowest transitions. The index is at 633 nm, from our DFT code's ε∞, with that spectrum's dispersion.", "check_against_measurements": {"summary": "Against measurements on dense films and bulk glasses of oxides and oxynitrides, this method's mean error, and its root-mean-square error in a change, were: density 1% low and 5% (45 cases); Young's modulus 18% low and 21% (29 cases); index 1% high and 3% (34 cases); dielectric constant κ 3% low and 37% (76 cases); Tauc gap 13% low and 23% (31 cases, and 1 with no value). Over amorphous materials of all sorts, they were 1% high and 2% for 50 bond lengths, and 1% high and 13% for 53 coordination numbers. No formation energy or thermal conductivity was compared. Those cases had ε∞ from VASP's finite field at one k-point, so the index and κ with our DFT code's ε∞ haven't been compared with measurements.", "properties": {"density": {"bar": "met", "least_change_taken_as_resolved": "12%"}, "Young's modulus": {"bar": "missed, with an error in a change of 21% (23% among films), against a bar of 11% and 64% for predicting no change", "least_change_taken_as_resolved": "26%"}, "refractive index": {"bar": "missed, with an error in a change of 4.1% among films, against a bar of 3.5% and 19% for predicting no change", "least_change_taken_as_resolved": "7%"}, "dielectric constant κ": {"bar": "missed, with an error in a change of 37% (45% among films), against a bar of 15% and 90% for predicting no change", "least_change_taken_as_resolved": "57%"}, "mean bond length": {"bar": "missed, with an error in a change of 2.7% among films, against a bar of 2% and 22% for predicting no change", "least_change_taken_as_resolved": "4%"}, "mean coordination number": {"bar": "missed, with an error in a change of 13% (15% among films), against a bar of 10% and 69% for predicting no change", "least_change_taken_as_resolved": "17%"}}}, "atoms_in_the_cell": {"O": 66, "Si": 3, "Sn": 16, "W": 6, "Zn": 10}, "density_g_per_cm3": 6.068, "youngs_modulus_gpa": 100.141, "mean_coordination": 4.943, "mean_bond_length_angstrom": 1.968, "formation_energy_ev_per_atom": -1.941, "static_dielectric_constant": 12.778, "refractive_index": 2.026, "tauc_gap_ev": 3.447, "bulk_modulus_gpa": 93.983, "shear_modulus_gpa": 37.863, "electronic_dielectric_constant": 3.937, "hse06_gap_between_levels_at_gamma_ev": 3.166, "failures": [], "structure_from_the_learned_potential": {"cubic_cell_side_angstrom": 10.958, "positions_angstrom": {"O": [[2.636, 8.103, 1.576], [6.011, 8.805, 6.019], [8.253, 6.739, 3.046], [0.432, 8.18, 0.146], [5.77, 4.701, 7.325], [8.99, 1.115, 4.439], [2.732, 0.305, 9.179], [2.693, 0.739, 2.355], [7.312, 7.608, 0.453], [3.798, 7.036, 6.761], [1.836, 5.431, 0.531], [8.614, 6.553, 9.393], [3.715, 9.655, 3.845], [0.415, 8.138, 8.205], [3.314, 8.745, 9.474], [6.295, 4.825, 10.02], [2.843, 2.125, 10.835], [10.752, 5.023, 8.997], [6.373, 2.453, 9.394], [3.123, 6.061, 3.935], [2.071, 3.392, 2.211], [3.403, 9.915, 6.595], [7.453, 2.589, 6.132], [0.309, 2.663, 10.713], [5.561, 2.538, 1.132], [9.668, 7.806, 5.326], [7.703, 9.116, 4.261], [8.621, 1.108, 9.095], [9.767, 5.862, 0.999], [8.738, 4.56, 4.477], [4.274, 10.479, 0.352], [1.526, 8.009, 5.524], [9.356, 9.46, 9.791], [9.204, 8.819, 1.591], [0.254, 10.599, 6.232], [8.638, 9.449, 7.188], [8.526, 4.449, 7.642], [5.042, 10.406, 8.633], [10.149, 0.232, 1.01], [7.487, 6.656, 6.296], [1.674, 2.702, 8.295], [6.102, 7.712, 8.566], [2.312, 6.288, 8.966], [10.896, 5.915, 3.471], [1.165, 5.38, 6.306], [2.179, 0.9, 5.078], [10.361, 2.515, 6.83], [4.481, 4.837, 1.86], [6.314, 0.469, 5.238], [0.151, 0.35, 9.241], [7.192, 10.561, 10.915], [8.846, 3.905, 10.15], [7.375, 4.508, 1.913], [8.26, 1.732, 0.855], [9.913, 3.598, 2.24], [0.823, 9.418, 3.424], [3.866, 4.188, 9.611], [7.085, 2.296, 3.46], [4.344, 6.841, 0.238], [6.312, 10.228, 2.445], [5.576, 7.737, 3.106], [4.36, 2.376, 7.53], [0.331, 1.314, 3.341], [4.16, 2.621, 3.787], [1.379, 3.157, 4.728], [5.844, 4.851, 4.623]], "Si": [[9.138, 5.056, 9.031], [3.868, 10.257, 9.776], [7.422, 1.562, 4.849]], "Sn": [[2.054, 9.843, 5.039], [4.708, 8.636, 7.565], [1.759, 7.0, 7.239], [6.049, 6.743, 10.192], [3.183, 3.957, 0.577], [7.23, 3.403, 0.206], [9.434, 7.602, 10.914], [5.626, 9.806, 4.313], [2.246, 7.313, 10.62], [0.116, 1.5, 5.339], [7.359, 8.427, 2.289], [5.758, 3.669, 2.94], [7.373, 4.664, 5.968], [3.997, 6.806, 2.305], [10.522, 9.831, 7.974], [9.56, 1.66, 2.426]], "W": [[9.269, 5.265, 2.847], [8.096, 8.294, 5.895], [5.186, 3.546, 8.584], [1.413, 1.706, 9.695], [8.808, 0.132, 10.552], [2.458, 2.125, 3.445]], "Zn": [[3.215, 9.908, 1.935], [1.496, 5.073, 4.415], [8.656, 2.431, 7.729], [0.118, 9.504, 1.676], [0.042, 4.592, 0.074], [0.498, 4.041, 7.432], [4.445, 5.973, 5.348], [0.223, 7.723, 4.095], [3.816, 0.628, 7.342], [5.775, 0.586, 1.086]]}}, "structure_relaxed_by_dft": {"cubic_cell_side_angstrom": 10.949, "positions_angstrom": {"O": [[2.622, 8.09, 1.583], [6.017, 8.779, 6.01], [8.244, 6.743, 3.035], [0.431, 8.176, 0.145], [5.757, 4.723, 7.311], [8.973, 1.113, 4.426], [2.727, 0.297, 9.172], [2.726, 0.746, 2.371], [7.302, 7.593, 0.456], [3.795, 7.027, 6.768], [1.852, 5.432, 0.544], [8.607, 6.548, 9.382], [3.707, 9.627, 3.844], [0.407, 8.126, 8.193], [3.311, 8.727, 9.464], [6.285, 4.817, 10.012], [2.855, 2.115, 10.826], [10.748, 5.024, 8.995], [6.376, 2.458, 9.369], [3.122, 6.063, 3.936], [2.055, 3.393, 2.214], [3.423, 9.91, 6.577], [7.433, 2.585, 6.128], [0.312, 2.663, 10.707], [5.544, 2.547, 1.13], [9.677, 7.841, 5.308], [7.693, 9.109, 4.249], [8.614, 1.104, 9.101], [9.758, 5.863, 0.998], [8.728, 4.549, 4.473], [4.263, 10.461, 0.356], [1.529, 8.002, 5.527], [9.341, 9.439, 9.781], [9.179, 8.848, 1.575], [0.258, 10.591, 6.227], [8.626, 9.473, 7.18], [8.519, 4.436, 7.639], [5.046, 10.391, 8.627], [10.157, 0.239, 0.998], [7.52, 6.644, 6.29], [1.675, 2.691, 8.28], [6.116, 7.703, 8.546], [2.3, 6.272, 8.965], [10.886, 5.905, 3.462], [1.161, 5.371, 6.305], [2.184, 0.905, 5.076], [10.338, 2.501, 6.822], [4.48, 4.841, 1.858], [6.29, 0.46, 5.237], [0.15, 0.343, 9.227], [7.158, 10.545, 10.914], [8.843, 3.899, 10.152], [7.378, 4.505, 1.911], [8.247, 1.718, 0.859], [9.909, 3.588, 2.229], [0.842, 9.41, 3.414], [3.858, 4.201, 9.608], [7.057, 2.289, 3.457], [4.351, 6.854, 0.241], [6.289, 10.222, 2.444], [5.574, 7.724, 3.101], [4.354, 2.385, 7.521], [0.338, 1.303, 3.334], [4.154, 2.655, 3.808], [1.356, 3.15, 4.727], [5.854, 4.86, 4.613]], "Si": [[9.132, 5.048, 9.027], [3.868, 10.24, 9.765], [7.402, 1.555, 4.844]], "Sn": [[2.054, 9.836, 5.041], [4.712, 8.625, 7.558], [1.757, 6.987, 7.238], [6.047, 6.739, 10.175], [3.185, 3.942, 0.585], [7.224, 3.392, 0.205], [9.424, 7.598, 10.905], [5.613, 9.782, 4.311], [2.246, 7.306, 10.613], [0.11, 1.493, 5.332], [7.345, 8.43, 2.282], [5.755, 3.68, 2.937], [7.368, 4.659, 5.967], [3.989, 6.802, 2.304], [10.509, 9.823, 7.965], [9.566, 1.655, 2.416]], "W": [[9.25, 5.258, 2.838], [8.096, 8.298, 5.888], [5.181, 3.561, 8.578], [1.415, 1.694, 9.686], [8.785, 0.114, 10.551], [2.46, 2.132, 3.458]], "Zn": [[3.203, 9.897, 1.939], [1.494, 5.066, 4.411], [8.635, 2.416, 7.731], [0.118, 9.496, 1.675], [0.059, 4.588, 0.082], [0.481, 4.032, 7.433], [4.454, 5.975, 5.351], [0.241, 7.706, 4.079], [3.848, 0.632, 7.323], [5.747, 0.594, 1.088]]}}, "run_times": ["r²SCAN response to a field in our DFT code, 4 runs (99 to 101 atoms): 33 to 43 s each on one H100."]}